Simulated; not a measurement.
{"formula": "MgZn3Te4", "space_group": "I-42m", "property": "dielectric response", "method": {"name": "r²SCAN perturbation theory for the field, and r²SCAN+rVV10 finite displacements for the vibrations, at 0 K", "program": "dft", "known_error": "In our tests against measurements, in r²SCAN, electronic permittivities of main-group and closed-shell compounds were typically 4% too high (65 crystals), and static ones under 20 were 4% off (85, mostly measured at room temperature)."}, "notes": ["The indices and the reflectance, at normal incidence, hold well below the gap and above the vibrations, and the polarisability is by Clausius and Mossotti's relation. A single permittivity is a mean over directions, and the single index and the reflectance follow from the mean electronic permittivity. The principal indices are listed lowest first, and the birefringence is their spread.", "Tensors have x along a and y in the plane of a and b, and a Born tensor is that of the atom at its site's listed position, with a row for each direction of the field. An element's sites are numbered in the structure's order.", "The listed frequencies are harmonic, at Γ and transverse, with each degenerate set given once. Stability away from Γ wasn't calculated.", "The static permittivity is for a cell that keeps its shape, so it leaves out any part from a piezoelectric strain.", "The values leave out spin–orbit coupling.", "The remaining notes are on the crystal's structure and ground state.", "The gap in r²SCAN+rVV10 is typically 20 to 30% too narrow, by our tests.", "With spin–orbit coupling a gap in r²SCAN+rVV10 is usually too narrow, so it needn't be nearer the real one than the gap without."], "values": {"static_permittivity": 9.5, "electronic_permittivity": 6.99, "ionic_permittivity": 2.51, "refractive_index": 2.64, "principal_refractive_indices": [2.642, 2.645, 2.645], "birefringence": 0.003, "reflectance_below_the_gap": 0.204, "electronic_polarisability_Å3_per_formula_unit": 37.4, "static_permittivity_tensor": [[9.52, 0, 0], [0, 9.52, 0], [0, 0, 9.46]], "electronic_permittivity_tensor": [[7.0, 0, 0], [0, 7.0, 0], [0, 0, 6.98]], "born_charges_e": [{"site": "Mg", "mean": 1.9, "tensor": [[1.89, 0, 0], [0, 1.89, 0], [0, 0, 1.93]]}, {"site": "Zn1", "mean": 2.01, "tensor": [[1.87, 0, 0], [0, 1.87, 0], [0, 0, 2.29]]}, {"site": "Zn2", "mean": 2.04, "tensor": [[2.12, 0.13, 0], [-0.13, 2.12, 0], [0, 0, 1.86]]}, {"site": "Te", "mean": -2.0, "tensor": [[-2.0, 0.12, 0.06], [0.12, -2.0, 0.06], [0.01, 0.01, -1.98]]}], "infrared_active_frequencies_cm-1": [55, 74, 75, 165, 172, 175, 176, 184, 260, 265], "permittivity_that_each_adds": [0.01, 0.02, 0.01, 0.01, 0.7, 0.58, 0.47, 0.16, 0.39, 0.17], "other_optical_frequencies_cm-1": [66, 127, 128, 140, 173], "highest_polar_longitudinal_frequency_cm-1": 277}, "structure": {"cell": {"a": 6.179, "c": 12.318}, "sites": [["Mg", "2a", 0, 0, 0], ["Zn", "2b", 0, 0, 0.5], ["Zn", "4d", 0, 0.5, 0.25], ["Te", "8i", 0.2409, 0.2409, 0.3713]], "relaxed_in": "r²SCAN+rVV10", "starting_structure": "a calculated one from the Alexandria database"}, "ground_state": {"method": "r²SCAN+rVV10", "program": "dft", "energy_above_hull_meV_per_atom": 14, "magnetic_order": "none"}, "notes_on_the_results": {"notes": ["Of the 2.51 that the ions add to the mean permittivity, 0.70 comes from the vibration at 172 cm⁻¹ (kinetic energy 58% Zn and 42% Te), 0.58 from that at 175 cm⁻¹ (60% Zn and 40% Te) and 0.47 from that at 176 cm⁻¹ (79% Zn and 21% Te). The polar vibrations' mean frequency, weighted by what each adds and taken over inverse squares, is 187 cm⁻¹. That leaves out those under 172 cm⁻¹, which together add only 0.04.", "The lowest optical vibration's kinetic energy is 61% Te and 34% Zn, and the highest one's 86% Mg and 12% Te."]}, "run_times": {"this_property": ["r²SCAN+rVV10 finite-difference Γ-point phonons with their ground state (8 atoms, 75 k-points): 35 s on 16 vCPUs (AMD EPYC).", "r²SCAN DFPT permittivity and Born charges with their ground state (8 atoms, 75 k-points, 7×7×7 k-mesh for the density and further k-points of its own for the field's response): 39 s on 16 vCPUs (AMD EPYC).", "Together these used 20 vCPU-minutes."]}}